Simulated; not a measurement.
{"formula": "ZnMn2O4", "space_group": "I4_1/amd", "property": "the optical frequencies, with the atoms that move in each", "method": {"name": "lattice dynamics at Γ, starting from the crystal as relaxed in HSE06+D3", "program": "our DFT code", "run_in": "HSE06+D3", "as_run": ["Our DFT code calculated the vibrations at Γ by perturbation theory in HSE06+D3, for the relaxed crystal, in its magnetic order and averaged over that order's domains. The force constants come from a coarser k-mesh than usual, on which soft polar vibrations come out too soft."], "in_general": "The harmonic frequencies at the zone centre of the primitive cell are calculated in the ground state's own method and magnetic order, for a metal or an insulator. They leave out the longitudinal shift, anharmonicity and the rest of the zone, so they can't show that a crystal is stable. Against 15 or more crystals' measurements, r²SCAN's and HSE06's highest frequency was typically 2 or 3% off, more if soft. Our DFT code gives the force constants, or VASP the forces on displaced atoms, from which our own scripts take them. The scripts impose the crystal's symmetry and the acoustic sum rule, and find the modes."}, "values": {"lowest_optical_vibration_at_Γ_in_cm⁻¹": 132, "highest_vibration_at_Γ_without_the_longitudinal_shift_in_cm⁻¹": 707}, "structure": {"origin_choice": 2, "cell": {"a": 5.675, "c": 9.213}, "sites": [["Zn", "4a", 0, 0.75, 0.125], ["Mn", "8d", 0, 0, 0.5], ["O", "16h", 0, 0.0249, 0.2549]], "relaxed_in": "HSE06+D3", "starting_structure": "a measured one from the Crystallography Open Database"}, "notes_on_the_results": {"notes": ["Our DFT code calculated the vibrations at Γ by perturbation theory in HSE06+D3, for the relaxed crystal, in its magnetic order and averaged over that order's domains. The force constants come from a coarser k-mesh than usual, on which soft polar vibrations come out too soft.", "Optical vibrations at Γ in cm⁻¹, each with the element that has the largest share of its kinetic energy: 132 (×2, 71% Mn), 168 (×2, 58% Mn), 176 (×2, 92% Zn), 177 (86% Zn), 182 (57% Zn), 216 (97% Mn), 230 (82% Mn), 263 (×2, 45% Mn), 287 (91% Mn), 299 (73% O), 312 (×2, 96% O), 334 (100% O), 379 (88% O), 379 (×2, 70% O), 393 (100% O), 399 (71% Mn), 405 (53% Mn), 407 (100% O), 480 (62% O), 492 (82% O), 500 (×2, 96% O), 517 (×2, 67% O), 547 (91% O), 616 (×2, 100% O), 623 (80% O), 637 (×2, 71% O), 661 (99% O), 683 (88% O), 707 (100% O). In a polar crystal these are the transverse frequencies.", "Each element's frequency in cm⁻¹, if one of its atoms moved in every primitive cell, all in step, with the other atoms held, as a root mean square over sites and directions: Zn 207, Mn 325 and O 485. The root mean square of all the frequencies at Γ, with the three acoustic ones as zero, is 413 cm⁻¹."]}, "run_times": {"this_calculation": ["Our DFT code, HSE06+D3 DFPT Γ-point phonons with their ground state (14 atoms, 3×3×3 k-mesh, spin-polarised): 28 min on 16 vCPUs (AMD EPYC)."]}}